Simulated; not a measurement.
{"formula": "Zn2SnO4", "space_group": "Cmmm", "property": "point defect", "of": {"defect": "Ni on Sn's site"}, "method": {"name": "HSE06 supercell at one k-point, with the atoms held where r²SCAN left them after a search in PBEsol, and corrected for its size", "program": "VASP 6.6.1, with our DFT code for the band gap and the permittivities, and pydefect 0.10.1 for the correction", "known_error": "Twelve levels of V to Ni in five semiconductors, none an oxide or halide, lay 0.2 eV too near the valence band on average and up to 0.75."}, "notes": ["Charges from 0 to −4 were calculated, in a supercell of 63 atoms whose images lie 9.5 Å apart. There, at one mean-value k-point, away from Γ, VASP relaxed 26 defect structures with PBEsol, and then, with r²SCAN, the best at each charge that the defect held. A relaxation stops, often at its first step in the second functional, once it is predicted to gain under 4 meV more in the first or 8 meV in the second, and that gain is counted. One that runs out of steps may have up to 50 meV left. The size correction (after Kumagai and Oba) uses a static permittivity of 9 to 41 by axis.", "Only the nearest neighbours are listed, so longer bonds may be left out.", "The remaining notes are on the crystal's structure and ground state.", "The gap of an oxide of Zn, Cd, In or tetravalent Sn in r²SCAN is often half the real one."], "caution": "Some of these results are doubtful; see the notes after them.", "values": {"host_band_gap_eV": 2.48, "stable_charges": [0, -1, -2], "further_charges_may_be_stable": true, "transition_levels": [{"charges": "0/-1", "above_valence_band_eV": 0.68, "below_conduction_band_eV": 1.8}, {"charges": "-1/-2", "above_valence_band_eV": 1.74, "below_conduction_band_eV": 0.74}]}, "structure": {"cell": {"a": 5.701, "b": 8.912, "c": 3.222}, "sites": [["Zn", "4i", 0, 0.163, 0], ["Sn", "2c", 0.5, 0, 0.5], ["O", "4g", 0.2533, 0, 0], ["O", "4j", 0, 0.2759, 0.5]], "relaxed_in": "r²SCAN", "starting_structure": "a guess, made by putting other elements into another crystal's structure, and relaxing or resizing it with learned potentials"}, "ground_state": {"method": "r²SCAN", "program": "our DFT code", "energy_above_hull_meV_per_atom": 51, "magnetic_order": "none"}, "notes_on_the_results": {"notes": ["VASP then ran HSE06 on three of the defect's structures and on the perfect cell, with the atoms held. Those are the states that were stable in r²SCAN or might become so, with any other spin that lay lowest in PBEsol but that neither of the two could hold, and the hybrid hasn't tested any other charge. The valence-band top is the perfect cell's highest level, moved by r²SCAN's step from its k-point to the true top, and the gap of 2.5 eV is HSE06's by our DFT code. These values leave out spin–orbit coupling, which hardly changes the ground state's gap.", "As the Fermi level rises through the gap, the defect's charge goes from 0 to −1, then −2. (0/−1) lies 0.68 eV above the valence-band top and 1.80 eV below the conduction-band bottom. (−1/−2) lies 1.74 eV above the valence-band top and 0.74 eV below the conduction-band bottom. No positive state was found to be stable in the gap.", "Counting from the valence-band top, the study from r²SCAN's energies, in the same gap, has (0/−1) at 1.31 eV; (−1/−2) at 2.27 eV.", "At a charge of −2, with two unpaired electrons and 89% of the atoms' spin on one Ni, it has 6 O at 1.97 to 2.19 Å, where Sn had 6 O at 2.00 to 2.14 Å. At a charge of −1, with three unpaired electrons and 68% of the atoms' spin on one Ni, it has 6 O at 1.89 to 2.14 Å, where Sn had 6 O at 2.00 to 2.14 Å. At a charge of 0, with two unpaired electrons and 79% of the atoms' spin on one Ni and one O, it has 6 O at 1.82 to 2.08 Å, where Sn had 6 O at 2.00 to 2.14 Å.", "At a charge of 0, HSE06 leaves a force of 0.7 eV/Å, net of any in the perfect cell, on an atom, so that state might gain up to some tenths of an eV by relaxing.", "Where Ni has a partly filled d or f shell, its levels are less sure, since its structures and spins come from semilocal functionals, and a hybrid too can misplace such a shell. No run was made at a positive charge, since the search stops where PBEsol shows no level of the defect's own for more holes, so such a state isn't ruled out.", "In r²SCAN another spin lay about as low at a charge of −1. The hybrid may not have been run with that spin, so such a charge may be more stable than it seems here.", "HSE06 often makes so wide a gap too narrow, by a few tenths of an eV or, in the widest, by over 2 eV, so levels may lie further from one edge or both than is given, and one just inside the true gap may be missed.", "The remaining notes are on the crystal's structure and ground state.", "Another structure of this formula, one from the Materials Project in space group Imma, lies 32 meV per atom below the crystal."]}, "run_times": {"this_property": ["Our DFT code, r²SCAN single point (7 atoms, 120 k-points): 4 s on 4 vCPUs (AMD EPYC).", "Our DFT code, HSE06 single point with band energies (7 atoms, 225 k-points, bands at 3 k-points): 39 s on 16 vCPUs (AMD EPYC).", "Our DFT code, r²SCAN single point with band energies (7 atoms, 250 k-points, bands at 4 k-points): 6 s on 4 vCPUs (AMD EPYC).", "Our DFT code, r²SCAN DFPT Γ-point phonons, permittivity and Born charges with their ground state (7 atoms, 288 k-points, further k-points of its own for the field's response): 37 s on 16 vCPUs (AMD EPYC).", "pydefect, finite-size charge corrections, 28 runs: 2 to 3 s each on 4 vCPUs (AMD EPYC), summing to 75 s.", "Its runs, timed or not, include those on the perfect crystal, and the semilocal search for the defect's structures."]}}